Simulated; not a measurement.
{"formula": "LaPaV2O8", "space_group": "I-4", "property": "effective masses", "method": {"name": "r²SCAN without spin–orbit coupling or phonons, as the bare bands' conductivity masses, averaged over each edge's carriers at 300 K", "program": "The DFT code and BoltzTraP2 26.3.1"}, "notes": ["A carrier's mass is the harmonic mean over directions.", "The distance to the next band is the least at one k-point, among the states within 0.1 eV of the edge.", "A density-of-states mass is that of one band with both spins which would hold as many carriers.", "The moments are held in their order, which a real crystal may have lost at 300 K. Another order, even of nearly the same energy, can halve or double a heavy mass.", "In reality an actinide's 5f bands are much changed by spin–orbit coupling and by correlation, which are left out, so the figures for any edge that is made of them are only a rough guide.", "Coordinates of k are in the reciprocal axes of the conventional cell.", "The remaining notes are on the crystal's structure and ground state.", "Few compounds of Pa have been made, so a missing competing phase is likelier than usual.", "r²SCAN can choose the wrong magnetic order, or give one to a crystal that really has none."], "caution": "Some of these results are doubtful; see the notes after them.", "values": {"electron_mass_mₑ": 4.2, "electron_masses_by_direction_mₑ": {"in the ab plane": 3.9, "along c": 5.1}, "electron_density_of_states_mass_mₑ": 3.9, "effective_density_of_conduction_states_at_300_K_per_cm3": 1.9e+20, "conduction_bottom_at": "near k = (0, 0, 0.4)", "distance_to_the_next_conduction_band_of_its_spin_eV": 0.08, "distance_to_the_conduction_bottom_of_the_other_spin_eV": 0.08, "hole_mass_mₑ": 5.1, "hole_masses_by_direction_mₑ": {"in the ab plane": 3.7, "along c": 27}, "hole_density_of_states_mass_mₑ": 7.4, "effective_density_of_valence_states_at_300_K_per_cm3": 5e+20, "valence_top_at": "near k = (0.43, 0.01, 0.03)", "distance_to_the_next_valence_band_of_its_spin_eV": 0.48, "distance_to_the_valence_top_of_the_other_spin_eV": 2.77}, "structure": {"cell": {"a": 5.163, "c": 11.561}, "sites": [["La", "2a", 0, 0, 0], ["Pa", "2c", 0, 0.5, 0.25], ["V", "2b", 0, 0, 0.5], ["V", "2d", 0, 0.5, 0.75], ["O", "8g", 0.15, 0.2367, 0.419], ["O", "8g", 0.1783, 0.777, 0.8215]], "relaxed_in": "r²SCAN", "starting_structure": "a calculated one from the Alexandria database"}, "ground_state": {"method": "r²SCAN", "program": "dft", "energy_above_hull_meV_per_atom": 96, "magnetic_order": "ferromagnetic"}, "notes_on_the_results": {"notes": ["HSE06 puts the conduction bottom near k = (0, 0, 0.5), so the electrons' masses may differ from these.", "HSE06 puts the valence top at zone-boundary point k = (0.5, 0.5, 0), so the holes' masses may differ from these.", "The gap of these bands, 0.11 eV, is well under HSE06's, 1.53, but HSE06 can overstate the gaps of such compounds, so either may be the nearer.", "The real crystal may be a metal, without these band edges.", "The remaining notes are on the crystal's structure and ground state.", "Without a U, the gap in r²SCAN of a compound with moments on an open d shell can be several times too narrow."], "on_the_method": {"known_error": "We have no test on magnets or on bands as narrow as its electrons' and holes', whose masses depend strongly on the functional, and whose real carriers often hop as small polarons."}}, "run_times": {"this_property": ["r²SCAN single point with band energies, 6 runs (12 atoms, 8×8×8 k-mesh, spin-polarised): from 25 s (bands at 6 k-points) to 84 s (bands at 320 k-points) on 16 vCPUs (Intel Xeon), summing to 5.1 min.", "BoltzTraP2, band interpolation and Boltzmann transport (12 atoms, 5 bands, 322 irreducible k-points): 6 s on 4 vCPUs (Intel Xeon).", "Together these used 81 vCPU-minutes."]}}